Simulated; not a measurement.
{"formula": "Ba4Bi2O", "space_group": "I4/mmm", "property": "Seebeck coefficient against doping and temperature", "of": {"carriers": "holes"}, "method": {"name": "Boltzmann equation at a constant relaxation time, on r²SCAN's bands with spin–orbit coupling and without rVV10", "program": "The DFT code and BoltzTraP2 26.3.1", "known_error": "In our tests on 18 doped crystals with gaps under 1 eV in r²SCAN, it missed 76 measured coefficients by 24 μV/K in the median, and nine in ten by under 100. Our checks add no k-points between the lines that a note describes, so a value can occasionally be off by several times what they show, above all where many bands cross near an edge, as in a supercell."}, "notes": ["Each mass is that of one parabolic band with as many holes and the same conductivity or Seebeck coefficient. Those are of the holes alone, and count the undoped crystal's own among them.", "While one sign of carrier conducts, the coefficient depends on how the relaxation time changes with energy, and not on its length. The second set of values has scattering in proportion to the density of states, which in doped crystals missed measurements by more, nearly always falling short, and sometimes had the wrong sign.", "The highest power factor is sought among the dopings of 10¹⁷ to 10²¹ per cm³ that give the coefficient the carriers' own sign, and leave the Fermi level within 0.5 eV of the gap.", "Doping only moves the Fermi level in the static crystal's bands, which is crude at 10²¹ per cm³. Phonon drag and polarons are left out, and whether the crystal can be so doped or so heated isn't calculated.", "The remaining notes are on the crystal's structure and ground state.", "The ground state's two gaps alone don't show whether spin–orbit coupling has inverted the bands.", "Without spin–orbit coupling, the gap in r²SCAN+rVV10 of a compound of Pb, Bi or Po can be far wider than the real one, as it is in PbTe and Bi₂Te₃.", "With spin–orbit coupling a gap in r²SCAN+rVV10 is usually too narrow, unless the bands are inverted, so it needn't be nearer the real one than the gap without."], "caution": "Some of these results are doubtful; see the notes after them.", "structure": {"cell": {"a": 5.285, "c": 18.475}, "sites": [["Ba", "4c", 0, 0.5, 0], ["Ba", "4e", 0, 0, 0.1693], ["Bi", "4e", 0, 0, 0.3615], ["O", "2a", 0, 0, 0]], "relaxed_in": "r²SCAN+rVV10", "starting_structure": "a calculated one from the Open Quantum Materials Database"}, "values": {"net_doping_per_cm3": [1e+18, 1e+19, 1e+20, 1e+21], "seebeck_coefficient_microvolt_per_K": {"300 K": [347, 168, 45, 21], "600 K": [328, 254, 98, 42], "900 K": [60, 254, 146, 64]}, "seebeck_coefficient_with_scattering_by_density_of_states_microvolt_per_K": {"300 K": [280, 105, 2, -13], "600 K": [219, 183, 30, -24], "900 K": [-26, 158, 64, -29]}, "seebeck_coefficient_by_axis_microvolt_per_K": {"a": {"300 K": [348, 169, 44, 22], "600 K": [336, 253, 95, 44], "900 K": [75, 256, 143, 64]}, "c": {"300 K": [315, 128, 172, 7], "600 K": [22, 294, 230, 22], "900 K": [-209, 179, 250, 52]}}, "conductivity_over_relaxation_time_1e18_per_ohm_m_s": {"300 K": [0.15, 1.4, 8.5, 27], "600 K": [0.14, 1.1, 7.4, 26], "900 K": [0.48, 0.91, 6.1, 25]}, "conductivity_over_relaxation_time_by_axis_1e18_per_ohm_m_s": {"a": {"300 K": [0.22, 2.0, 13, 37], "600 K": [0.21, 1.6, 11, 37], "900 K": [0.69, 1.3, 8.9, 36]}, "c": {"300 K": [0.0073, 0.059, 0.22, 6.4], "600 K": [0.0094, 0.045, 0.44, 5.6], "900 K": [0.074, 0.071, 0.54, 4.9]}}, "undoped_seebeck_coefficient_microvolt_per_K": {"300 K": 56, "600 K": 23, "900 K": 5}, "undoped_seebeck_coefficient_with_scattering_by_density_of_states_microvolt_per_K": {"300 K": -120, "600 K": -86, "900 K": -64}, "undoped_seebeck_coefficient_by_axis_microvolt_per_K": {"a": {"300 K": 83, "600 K": 43, "900 K": 21}, "c": {"300 K": -502, "600 K": -352, "900 K": -245}}, "undoped_conductivity_over_relaxation_time_1e18_per_ohm_m_s": {"300 K": 0.001, "600 K": 0.087, "900 K": 0.48}, "undoped_conductivity_over_relaxation_time_by_axis_1e18_per_ohm_m_s": {"a": {"300 K": 0.0014, "600 K": 0.12, "900 K": 0.67}, "c": {"300 K": 0.00014, "600 K": 0.013, "900 K": 0.082}}, "undoped_carriers_of_each_sign_per_cm3": {"300 K": 3500000000000000.0, "600 K": 3.9e+17, "900 K": 2.9e+18}, "fermi_level_below_the_valence_band_top_eV": {"300 K": [-0.04, 0.04, 0.18, 0.48], "600 K": [-0.14, -0.02, 0.15, 0.47], "900 K": [-0.19, -0.09, 0.11, 0.44]}, "conductivity_mass_in_electron_masses": {"300 K": [0.19, 0.21, 0.33, 1.0], "600 K": [0.25, 0.27, 0.38, 1.1], "900 K": [0.35, 0.36, 0.46, 1.1]}, "seebeck_mass_in_electron_masses": {"300 K": [0.32, 0.34, 0.33, 0.68], "600 K": [0.35, 0.36, 0.38, 0.71], "900 K": [0.39, 0.39, 0.43, 0.72]}, "highest_power_factor_over_relaxation_time_1e10_W_per_m_K2_s": {"300 K": 4.0, "600 K": 8.5, "900 K": 13}, "doping_at_that_power_factor_per_cm3": {"300 K": 2e+19, "600 K": 3e+19, "900 K": 9e+19}, "seebeck_coefficient_at_that_power_factor_microvolt_per_K": {"300 K": 141, "600 K": 163, "900 K": 156}, "gap_of_these_bands_eV": 0.36}, "ground_state": {"method": "r²SCAN+rVV10", "program": "dft", "energy_above_hull_meV_per_atom": 0, "magnetic_order": "none"}, "notes_on_the_results": {"notes": ["The undoped crystal's own electrons and holes change the coefficient by 10 μV/K or more up to 10¹⁸ per cm³ at 600 K and up to 10¹⁹ at 900 K, and the second set's often at heavier doping and lower temperature too. Those values hang on the gap, and on giving electrons and holes the same relaxation time. r²SCAN usually makes a gap too narrow. HSE06 gives these bands a gap of 0.48 eV.", "The bands have a gap of 0.36 eV, against a gap of 0.88 eV without spin–orbit coupling.", "Within 0.3 eV of their top, the valence bands have maxima at the zone-boundary point k = (0, 0, 1) (one valley) and at Γ (one valley, 0.21 eV lower). Here k is in the reciprocal axes of the conventional cell. Valleys with a barrier of under 15 meV between them count as one. Where two bands cross, the interpolation can make the crossing look like a valley.", "The sums count the calculated bands' states within 1.2 eV of the band edges, with BoltzTraP2's limit on the Fermi function's argument (fd._FD_XMAX) set to 60. For the second set, our script finds the mean squared velocity at each energy in bins of 0.005 meV, on up to eight randomly shifted k-meshes.", "BoltzTraP2 interpolated the bands from 209 k-points that symmetry leaves distinct, and misses further points near the edges by about 1 meV. The crystal's lattice planes lie up to 9.2 Å apart, so each k-point near a band edge was put on a line of 12 across the zone, at right angles to those planes. As a check, the sums were repeated with lines of half as many, and with a Fourier series that is smoother from one line to the next, each time with other random shifts. That changes the given tables of Seebeck coefficients and conductivities by 2% or less, with a coefficient's size taken as at least 86 μV/K and at most 500.", "The undoped values hang on the gap, and the coefficient above all on the assumption that electrons and holes have the same relaxation time. At 300, 600 and 900 K the two sets disagree even in its sign, so the bands alone don't settle it. At 300 K they hold only for a perfect crystal, since a real one's defects can outnumber so few carriers.", "The values without an axis are for grains of all orientations side by side. It can conduct under 5% as well along c as it does at best, so the coefficient there is of little use, and a few carriers of the other sign can set it."]}, "run_times": {"this_property": ["r²SCAN single point, 2 runs (7 atoms): 6 s (36 k-points) and 8 s (147 k-points) on 4 vCPUs (AMD EPYC).", "r²SCAN single point with band energies, 2 runs (7 atoms, 100 k-points): 7 s (bands at 3 k-points) and 14 s (bands at 59 k-points) on 4 vCPUs (AMD EPYC).", "r²SCAN+SOC single point with band energies, 4 runs (7 atoms, 64 k-points): from 9 s (bands at 20 k-points) to 14 s (bands at 23 k-points) on 16 vCPUs (AMD EPYC), summing to 49 s.", "r²SCAN+SOC single point with band energies (7 atoms, 64 k-points, bands at 121 k-points): 6.4 min on 4 vCPUs (Intel Xeon).", "BoltzTraP2, band interpolation and Boltzmann transport, 3 runs (7 atoms, 10 bands): from 9 s to 16 s (both of those: 209 irreducible k-points) on 4 vCPUs (AMD EPYC), summing to 38 s.", "BoltzTraP2, band interpolation and search for valleys (7 atoms, 10 bands, 94 irreducible k-points): 5 s on 4 vCPUs (AMD EPYC).", "Together these used 44 vCPU-minutes."]}}